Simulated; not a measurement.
{"formula": "SrVTeO6", "space_group": "P-31c", "property": "effective masses", "method": {"name": "r²SCAN without spin–orbit coupling or phonons, as the bare bands' conductivity masses, averaged over each edge's carriers at 300 K", "program": "The DFT code and BoltzTraP2 26.3.1"}, "notes": ["A carrier's mass is the harmonic mean over directions.", "The distance to the next band is the least at one k-point, among the states within 0.1 eV of the edge.", "The masses are averaged over magnetic domains.", "The moments are held in their order, which a real crystal may have lost at 300 K. Another order, even of nearly the same energy, can halve or double a heavy mass.", "Values are capped at 50 mₑ. A heavier mass is only rough, and the interpolation's noise can make it far too light.", "The remaining notes are on the crystal's structure and ground state.", "r²SCAN can choose the wrong magnetic order, or give one to a crystal that really has none."], "caution": "Some of these results are doubtful; see the notes after them.", "values": {"electron_mass_mₑ": 20, "electron_masses_by_direction_mₑ": {"in the ab plane": 14, "along c": "over 50"}, "electron_density_of_states_mass_mₑ": 18, "effective_density_of_conduction_states_at_300_K_per_cm3": 1.9e+21, "distance_to_the_next_conduction_band_of_its_spin_eV": 0.0, "hole_mass_mₑ": 7.7, "hole_masses_by_direction_mₑ": {"in the ab plane": 5.2, "along c": "over 50"}, "hole_density_of_states_mass_mₑ": 9.9, "effective_density_of_valence_states_at_300_K_per_cm3": 7.9e+20, "distance_to_the_next_valence_band_of_its_spin_eV": 0.0}, "structure": {"cell": {"a": 5.165, "c": 10.699}, "sites": [["Sr", "2b", 0, 0, 0], ["V", "2c", "1/3", "2/3", 0.25], ["Te", "2d", "2/3", "1/3", 0.25], ["O", "12i", 0.0004, 0.3881, 0.6487]], "relaxed_in": "r²SCAN", "starting_structure": "a calculated one from the Alexandria database"}, "ground_state": {"method": "r²SCAN", "program": "dft", "energy_above_hull_meV_per_atom": 22, "magnetic_order": "antiferromagnetic"}, "notes_on_the_results": {"notes": ["Electrons: 14.0 mₑ in the ab plane and 250 along c, with a harmonic mean of 20.5. Their density-of-states mass, with all bands and valleys, is 17.8 mₑ. At the edge's own wavevector, the next band of its spin lies 0.02 eV higher. Among the states within 0.1 eV of the edge, that vertical distance falls to zero.", "Holes: 5.21 mₑ in the ab plane and 150 along c, with a harmonic mean of 7.69. Their density-of-states mass, with all bands and valleys, is 9.93 mₑ. At the edge's own wavevector, the next band of its spin lies 0.03 eV lower. Among the states within 0.1 eV of the edge, that vertical distance falls to zero.", "The gap of these bands, 0.89 eV, is well under HSE06's, 3.05, but HSE06 can overstate the gaps of such compounds, so either may be the nearer.", "The magnetic cell is twice as large as the crystal's primitive cell. That folds the bands, so the next band can be the same one, brought from another wavevector.", "The remaining notes are on the crystal's structure and ground state.", "Without a U, the gap in r²SCAN of a compound with moments on an open d shell can be several times too narrow."], "on_the_method": {"known_error": "We have no test on magnets or on bands as narrow as its electrons' and holes', whose masses depend strongly on the functional, and whose real carriers often hop as small polarons."}}, "run_times": {"this_property": ["r²SCAN single point with band energies, 4 runs (36 atoms, 128 k-points, spin-polarised): from 62 s (bands at 36 k-points) to 2.7 min (bands at 320 k-points) on 16 vCPUs (AMD EPYC), summing to 7.7 min.", "BoltzTraP2, band interpolation and Boltzmann transport (36 atoms, 12 bands, 188 irreducible k-points): 5 s on 4 vCPUs (AMD EPYC).", "Together these used 2.1 vCPU-hours."]}}